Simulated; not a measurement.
{"formula": "MnPt8", "space_group": "Immm", "property": "plasma frequency and Fermi velocity", "method": {"name": "r²SCAN", "program": "The DFT code and BoltzTraP2 26.3.1", "known_error": "In our tests on 28 metals, its plasma frequencies missed the measured ones by 13% in the median and were mostly too high, most of all in the magnets Fe and FeSn, at 1.7 and 2.6 times the measured."}, "notes": ["These are the figures of the magnetic order that is given, and can change much with that order.", "The remaining notes are on the crystal's structure and ground state.", "r²SCAN can give a metal moments that are too large, or that the real one lacks, and can choose the wrong order."], "caution": "Some of these results are doubtful; see the notes after them.", "structure": {"cell": {"a": 2.773, "b": 8.355, "c": 11.779}, "sites": [["Mn", "2a", 0, 0, 0], ["Pt", "4g", 0, 0.3293, 0], ["Pt", "4i", 0, 0, 0.3327], ["Pt", "8l", 0, 0.3374, 0.3372]], "relaxed_in": "r²SCAN", "starting_structure": "a calculated one from the Alexandria database"}, "values": {"plasma_frequency_eV": null, "rms_fermi_velocity_1e5_m_per_s": null, "resistivity_times_mean_free_path_1e-16_ohm_m2": null}, "ground_state": {"method": "r²SCAN", "program": "dft", "energy_above_hull_meV_per_atom": 24, "magnetic_order": "antiferromagnetic"}, "notes_on_the_results": {"notes": ["The sums over the Fermi surface are at 300 K, without spin–orbit coupling, averaged over magnetic domains. The plasma frequency is Drude's, unscreened. All electrons are taken to have one mean free path λ, which isn't calculated. Correlations that make electrons heavier are left out. The figures below failed a check, so they are only a guide, and aren't given as values.", "The plasma frequency is 6.17 eV along a, 5.46 along b and 5.32 along c, with a root mean square of 5.66. The root-mean-square velocity is 4.01 × 10⁵ m/s. On their own k-mesh, these sums have 1.16 states per eV and atom at the Fermi level.", "The resistivity times λ is 6.16 × 10⁻¹⁶ Ω m² along a, 7.50 along b and 7.91 along c, with a harmonic mean of 7.11.", "These figures aren't quite converged: between the two densest k-meshes that were used, the lowest, the middle and the highest plasma frequency differ by 0.26, 0.18 and 0.25 eV, and their root mean square by 4%.", "These figures fail our check of the slopes at some points, where the interpolated ones are about 6% too shallow.", "The remaining notes are on the crystal's structure and ground state.", "The crystal's relaxation began in space group I4/mmm with 9 atoms in the primitive cell, and didn't keep that symmetry.", "Another structure of this formula, one built by analogy with a form of VPt₈, in space group I4/mmm, lies 23 meV per atom below the crystal."]}, "run_times": {"this_property": ["r²SCAN single point with band energies, 81 runs (18 atoms, 324 k-points, spin-polarised): from 37 s (bands at 89 k-points) to 2.0 min (bands at 279 k-points) on 16 vCPUs, summing to 1.9 h.", "BoltzTraP2, band interpolation and Boltzmann transport, 4 runs (18 atoms, 38 bands): from 10 s (89 irreducible k-points) to 27 s (1,630 irreducible k-points) on 4 vCPUs (AMD EPYC), summing to 61 s.", "BoltzTraP2, band interpolation and Boltzmann transport, 2 runs (18 atoms, 38 bands): 77 s (4,181 irreducible k-points) and 10 min (13,256 irreducible k-points) on 32 vCPUs (AMD EPYC).", "Together these used 36 vCPU-hours."]}}